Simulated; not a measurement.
{"formula": "HfMn6Sn6", "space_group": "P6/mmm", "property": "vacancy", "of": {"defect": "Hf vacancy", "charge": 0}, "method": {"name": "r²SCAN supercell, relaxed in a fixed cell", "program": "dft", "known_error": "In 25 pure metals the vacancy's energy was 0.3 eV from the measured one on average and up to 1.1 eV off; no alloy or metallic compound was checked, and of magnetic compounds only two oxides, whose O vacancies were 0.3 and 0.9 eV too high."}, "notes": ["It is in an antiferromagnetic supercell of 78 atoms that repeats every 9.6 Å.", "In the compound the chemical potential of Hf is at most its element's, and wherever it is lower, the vacancy costs less by as much.", "The values leave out spin–orbit coupling.", "The remaining notes are on the crystal's structure and ground state.", "r²SCAN can give a metal moments that are too large, or that the real one lacks, and can choose the wrong order.", "r²SCAN's large moments on Mn made several metals' volumes over 5% too large in our tests."], "caution": "Some of these results are doubtful; see the notes after them.", "structure": {"cell": {"a": 5.544, "c": 9.123}, "sites": [["Hf", "1a", 0, 0, 0], ["Mn", "6i", 0.5, 0, 0.2449], ["Sn", "2c", "1/3", "2/3", 0], ["Sn", "2d", "1/3", "2/3", 0.5], ["Sn", "2e", 0, 0, 0.3279]], "relaxed_in": "r²SCAN", "starting_structure": "a calculated one from the Materials Project"}, "values": {"formation_energy_with_its_atom_put_in_its_element_eV": 1.68, "the_same_with_no_atom_moved_eV": 2.04, "element_as": "hcp Hf (space group P6_3/mmc)", "change_of_net_moment_muB": 0.0}, "ground_state": {"method": "r²SCAN", "program": "dft", "energy_above_hull_meV_per_atom": 13, "magnetic_order": "antiferromagnetic"}, "notes_on_the_results": {"notes": ["The energy with no atom moved is rough, since it adds the gain by relaxing as found on the relaxation's coarser k-points.", "Relaxing moves the nearest atoms: 8 Sn by between 0.46 Å inwards and 0.06 Å outwards; 12 Mn by 0.05 Å outwards.", "The final run's finer k-points raised the vacancy's energy by 0.09 eV, which is included. A learned potential (PET-OMat) gave DFT its first guess, and found no other low minimum by pushing the atoms around this vacancy. From the undistorted crystal, DFT reached the same energy."]}, "run_times": {"this_property": ["The learned potential PET-OMat, relaxations of a supercell with a vacancy (77 atoms, 1 defect position): 37 s on 16 vCPUs (AMD EPYC).", "r²SCAN relaxation in a fixed cell, 3 runs (18 k-points, spin-polarised): from 2.1 min (78 atoms, 4 steps) to 3.0 min (77 atoms, 6 steps) on 16 vCPUs, summing to 7.7 min.", "r²SCAN single point, 3 runs (spin-polarised): from 51 s (26 atoms, 432 k-points) to 6.8 min (77 atoms, 144 k-points) on 16 vCPUs, summing to 8.6 min.", "r²SCAN single point (26 atoms, 54 k-points, spin-polarised): 57 s on 4 vCPUs (Intel Xeon).", "Together these used 4.6 vCPU-hours.", "Its runs, timed or not, include those on the perfect crystal, but not any shared ones behind its element's energy."]}}